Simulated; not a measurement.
{"formula": "Ti2AgN", "space_group": "R-3m", "property": "relaxed structure and formation energy", "method": {"name": "r²SCAN", "program": "dft", "known_error": "On compounds other than oxides and halides in our tests, it missed measured formation enthalpies by 0.06 eV per atom and volumes by 1.6% on average. Its competing phases and elements may have used any of our builds. Put on one zero, their energies agreed within 0.13 meV per atom in nine of ten, but about one magnetic run in fifty ended in another state."}, "notes": ["A learned potential took the relaxation's first steps, and DFT finished it. No distortion of lower symmetry was looked for, except any that an order of spins or orbitals brings, so the crystal may be unstable against one.", "The hull is built from a list of measured and predicted phases of these elements, in the same method. Most of those were relaxed by a learned potential and then loosely by DFT, which in a few left the potential's cell as it was.", "In our tests the cohesive energies of 22 transition metals missed by 0.4 eV per atom on average, and a compound carries its elements' errors in proportion.", "The states at the Fermi level are averaged over about 0.1 eV.", "The formation energy is relative to ω-Ti (lower in r²SCAN than its usual form), fcc Ag and N₂ molecules.", "Our list of phases has no other structure of this formula, so none was compared."], "values": {"formation_energy_eV_per_atom": -1.017, "energy_above_hull_meV_per_atom": 77, "cohesive_energy_eV_per_atom": 5.27, "band_gap_eV": 0.0, "states_at_fermi_level_per_eV_per_atom": 0.28, "unenhanced_sommerfeld_coefficient_mJ_per_K2_per_mol_of_atoms": 0.66, "density_g_per_cm3": 6.65, "volume_Å3_per_atom": 13.58, "magnetic_order": "none", "dimensions_of_bonding": 3, "is_polar": false, "nearest_neighbours_Å": {"Ti–N": 2.07, "Ti–Ag": 2.91}, "neighbours": {"Ti": "3 N at 2.07 Å, 9 Ti (3 at 2.84 and 6 at 3.01 Å) and 3 Ag at 2.91 Å", "Ag": "6 Ti at 2.91 Å and 6 Ag at 3.01 Å [cuboctahedron]", "N": "6 Ti at 2.07 Å [NTi₆ octahedron, angles 87 to 93°]"}, "lowest_mixture_of_other_formulas": [{"formula": "Ti2N", "space_group": "P4_2/mnm", "share_of_atoms": 0.75, "formation_energy_eV_per_atom": -1.458, "structure_is_from": "the Materials Project"}, {"formula": "Ag", "share_of_atoms": 0.25}], "energy_above_that_mixture_meV_per_atom": 77}, "structure": {"cell": {"a": 3.01, "c": 20.764}, "sites": [["Ti", "6c", 0, 0, 0.2209], ["Ag", "3a", 0, 0, 0], ["N", "3b", 0, 0, 0.5]], "relaxed_in": "r²SCAN", "before_relaxation": {"source": "a calculated one from the Alexandria database", "space_group": "R-3m", "cell": {"a": 3.03, "c": 20.916}, "sites": [["Ti", "6c", 0, 0, 0.2204], ["Ag", "3a", 0, 0, 0], ["N", "3b", 0, 0, 0.5]]}}, "notes_on_the_results": {"notes": ["Through its 3 N, Ti shares edges with 3 Ti, and corners with 9 Ti (Ti–N–Ti 93 to 180°). That count leaves out Ag.", "No lower state came from starting with parallel spins.", "It has no gap, as the valence and conduction bands overlap, by at least 0.57 eV."]}, "run_times": {"relaxation_and_ground_state": ["The learned potential PET-MAD, first guess at the structure, which DFT may not use (4 atoms): 17 s on 4 vCPUs (AMD EPYC).", "r²SCAN single point, 4 runs (4 atoms): from 6 s (200 k-points, spin-polarised) to 11 s (722 k-points, light settings) on 4 vCPUs (Intel Xeon), summing to 36 s.", "r²SCAN relaxation (4 atoms, 784 k-points, 5 steps): 17 s on 4 vCPUs (Intel Xeon).", "r²SCAN relaxation (4 atoms, 4,624 k-points, 6 steps): 20 s on 16 vCPUs (Intel Xeon).", "r²SCAN single point with band energies, 3 runs (4 atoms, 1,024 k-points): from 6 s (bands at 41 k-points) to 13 s (bands at 438 k-points) on 4 vCPUs (Intel Xeon), summing to 26 s.", "r²SCAN single point with band energies (4 atoms, 1,024 k-points, bands at 1,364 k-points): 7 s on 16 vCPUs (Intel Xeon).", "Together these used 14 vCPU-minutes."]}}